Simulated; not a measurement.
{"formula": "Pd3Al7", "space_group": "Im-3m", "property": "electric field gradients and quadrupole couplings", "method": {"name": "r²SCAN", "program": "our DFT code", "known_error": "In our tests on 74 crystals, 83 quadrupole couplings of various elements lay typically 10% from the measured ones, and within 25% four times in five, though small ones can be far off."}, "notes": ["The gradients are for atoms at rest. Vzz is the tensor's principal value of largest size. A coupling is the size of eQVzz/h, for the isotope's tabulated quadrupole moment Q (Stone, IAEA, INDC(NDS)-0833, 2021). A site's number counts its element's sites in the structure's order.", "The gradient at Pd is what is left of large parts that cancel. In our repeats of gradients over 0.3 × 10²¹ V/m² that passed our other checks, our DFT code's and VASP's sizes differed by over a quarter at 3 of 36 sites of Pd and 12 of 55 of Pt."], "caution": "Some of these results are doubtful; see the notes after them.", "structure": {"cell": {"a": 8.722}, "sites": [["Pd", "12e", 0.3434, 0, 0], ["Al", "12d", 0.25, 0, 0.5], ["Al", "16f", 0.1616, 0.1616, 0.1616]], "relaxed_in": "r²SCAN", "starting_structure": "a calculated one from the Open Quantum Materials Database"}, "values": {"sites": {"Pd": {"Vzz_1e21_V_per_m2": -5.08, "asymmetry": 0.0, "isotope": "105Pd", "quadrupole_coupling_size_MHz": 81.1, "highest_NQR_line_MHz": 24.3}, "Al1": {"Vzz_1e21_V_per_m2": -4.88, "asymmetry": 0.0, "Vzz_axis": "along ⟨100⟩", "isotope": "27Al", "quadrupole_coupling_size_MHz": 17.3, "highest_NQR_line_MHz": 5.19}, "Al2": {"Vzz_1e21_V_per_m2": 1.19, "asymmetry": 0.0, "Vzz_axis": "along ⟨111⟩ (towards a neighbouring Al)", "isotope": "27Al", "quadrupole_coupling_size_MHz": 4.22, "highest_NQR_line_MHz": 1.27}}}, "ground_state": {"method": "r²SCAN", "program": "our DFT code", "energy_above_hull_meV_per_atom": 51, "magnetic_order": "none"}, "notes_on_the_results": {"notes": ["By Löwdin's projections, Al1's p orbital along the axis of Vzz holds 0.86 electrons, and the two across it 0.54 each on average; Al2's p orbital along the axis of Vzz holds 0.66 electrons, and the two across it 0.76 each on average. These counts move charge from anions to cations, so they compare only between sites with like neighbours, and to about 0.03 electron. In our tests such counts followed large changes of a gradient, but not always those of about 10%.", "At Pd, a coarser mesh of k-points may change the gradient by up to a quarter, or by 0.04 × 10²¹ V/m² where it is small."]}, "run_times": {"this_property": ["Our DFT code, r²SCAN single point with electric field gradients (20 atoms, 9×9×9 k-mesh): 6 s on 16 vCPUs (AMD EPYC).", "Our DFT code, r²SCAN single point with electric field gradients (20 atoms, 7×7×7 k-mesh): 15 s on 4 vCPUs (AMD EPYC).", "Our DFT code, r²SCAN single point (20 atoms, 7×7×7 k-mesh): 18 s on 4 vCPUs (AMD EPYC).", "Together these used 3.8 vCPU-minutes."]}}